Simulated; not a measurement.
{"formula": "C13H16O4", "space_group": "P-1", "property": "refractive index and optical absorption", "method": {"name": "r²SCAN+rVV10 by independent particles, moved to HSE06's gap, without excitons, local fields, phonons or spin–orbit coupling", "program": "dft", "known_error": "In our tests on three crystals of molecules or rare-gas atoms the refractive index was 6 to 9% too high, partly because their relaxed cells are denser than the measured ones."}, "notes": ["Local fields, which are strong in a molecule or a molecular ion, would lower the index most along its bonds, and can halve the birefringence, though they hardly changed a carbonate's.", "The onsets rest on HSE06's gap, which is too narrow in such crystals, and leave out excitons, which lower a real edge and so take back much of that error, or reverse it. In our two tests, that gap lay 0.3 and 0.4 eV above the measured edge of absorption.", "Coordinates of k are in the reciprocal axes of the conventional cell.", "The remaining notes are on the crystal's structure and ground state.", "In a crystal of molecules, the gap in r²SCAN+rVV10 was typically 35 to 45% narrower than by G₀W₀ in our tests."], "structure": {"cell": {"a": 7.465, "b": 8.074, "c": 10.933, "alpha": 104.93, "beta": 97.76, "gamma": 113.43}, "sites": [["C", "2i", 0.0395, 0.2475, 0.2606], ["C", "2i", 0.0339, 0.2959, 0.9382], ["C", "2i", 0.0181, 0.3411, 0.6792], ["C", "2i", 0.0334, 0.7933, 0.8752], ["C", "2i", 0.0745, 0.8692, 0.678], ["C", "2i", 0.2087, 0.4378, 0.9093], ["C", "2i", 0.2032, 0.4618, 0.7928], ["C", "2i", 0.2216, 0.9479, 0.9455], ["C", "2i", 0.2642, 0.0243, 0.7486], ["C", "2i", 0.3368, 0.0619, 0.8821], ["C", "2i", 0.382, 0.6027, 0.7658], ["C", "2i", 0.392, 0.1455, 0.6841], ["C", "2i", 0.4289, 0.1866, 0.4806], ["H", "2i", -0.0013, 0.1473, 0.8825], ["H", "2i", -0.0105, 0.5852, 0.3909], ["H", "2i", 0.0158, 0.837, 0.5743], ["H", "2i", 0.0218, 0.2076, 0.6267], ["H", "2i", 0.1222, 0.6996, 0.2905], ["H", "2i", 0.1042, 0.6863, 0.0838], ["H", "2i", 0.2743, 0.4827, 0.2815], ["H", "2i", 0.2795, 0.9784, 0.0492], ["H", "2i", 0.346, 0.5186, 0.9898], ["H", "2i", 0.3535, 0.7209, 0.7525], ["H", "2i", 0.3501, 0.1004, 0.3779], ["H", "2i", 0.408, 0.5348, 0.6742], ["H", "2i", 0.4186, 0.8008, 0.4953], ["H", "2i", 0.4842, 0.1804, 0.9358], ["H", "2i", 0.4367, 0.3289, 0.5006], ["H", "2i", 0.5205, 0.6615, 0.8443], ["O", "2i", 0.0929, 0.3276, 0.0758], ["O", "2i", 0.2192, 0.3986, 0.3314], ["O", "2i", 0.3083, 0.0864, 0.5544], ["O", "2i", 0.4419, 0.7172, 0.2599]], "relaxed_in": "r²SCAN+rVV10", "starting_structure": "a measured one from the Crystallography Open Database"}, "values": {"refractive_index_at_long_wavelengths": 1.74, "electronic_permittivity": 3.01, "refractive_index_at_589_nm": 1.79, "refractive_index_at_589_nm_by_polarisation": {"at 34° from b": 1.52, "at 55° from c": 1.81, "at 35° from c": 2.0}, "birefringence_at_long_wavelengths": 0.403, "birefringence_at_589_nm": 0.479, "abbe_number": 18, "onset_of_direct_absorption_at_1_per_μm_eV": 3.73, "onset_above_band_gap_eV": 0.02, "onset_of_direct_absorption_at_10_per_μm_eV": 3.77, "direct_absorption_at_589_nm_per_μm": 0, "efficiency_of_an_ideal_solar_cell_0.5_μm_thick_by_direct_absorption_percent": 0.5}, "ground_state": {"method": "r²SCAN+rVV10", "program": "dft", "energy_above_hull_meV_per_atom": 186, "magnetic_order": "none"}, "notes_on_the_results": {"notes": ["Every transition is moved up by 0.80 eV, which makes the least direct gap 3.73 eV, as in HSE06. That is also its band gap, to within 0.02 eV.", "The transition across r²SCAN+rVV10's least direct gap, at the zone-boundary point k = (0, 0.5, 0), is weak: its Kane energy 2|p|²/m is 0.52 eV, as a mean over polarisations. The first transition at that point whose mean Kane energy is 1 eV or more lies 1.23 eV higher. But absorption is strong just above that gap, so the transition across the least direct gap doesn't describe the edge.", "Some polarisation reaches 1 per μm at 3.73 eV, and at 4.96 eV all of them do, a spread of 1.22 eV. The first polarisation lies at 29° from c and the last at 27° from c, 54° apart.", "Up to 11 eV, the mean ε₂, smoothed by 0.1 eV, has peaks of 2.1 at 4.2 eV, 3.6 at 5.1 eV, 3.2 at 6.2 eV and 0.91 at 7.9 eV.", "The remaining notes are on the crystal's structure and ground state.", "Its volume ends 10% smaller than in the measured structure from which it began. The calculation leaves out thermal and zero-point expansion."]}, "run_times": {"this_property": ["HSE06 single point with band energies (66 atoms, 18 k-points, bands at 6 k-points): 25 s on 32 vCPUs (AMD EPYC).", "r²SCAN+rVV10 single point with independent-particle optics (66 atoms, 40 k-points, 238 bands, k·p interpolation between the k-points): 49 s on 16 vCPUs (AMD EPYC).", "r²SCAN+rVV10 single point with independent-particle optics (66 atoms, 40 k-points, 1 k-point for the optics, 89 empty bands): 35 s on 16 vCPUs (AMD EPYC).", "Together these used 36 vCPU-minutes."]}}